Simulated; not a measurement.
{"formula": "CsCoCrF6", "space_group": "C2/m", "property": "a calculation that gave no result", "of": {"calculation": "magnetocrystalline anisotropy", "settings": {"functional": "r2SCAN", "self-consistent": false}}, "method": {"name": "magnetocrystalline anisotropy, for the crystal as relaxed in r²SCAN+U (U = 2.3 eV on Co and 1 eV on Cr)", "program": "dft"}, "notes": ["The remaining notes are on the crystal's structure and ground state.", "In our tests on five chlorides and bromides, the gap in r²SCAN with a U was up to 1.5 eV too narrow. We have tested no fluoride, whose gap may be several eV too narrow.", "r²SCAN+U can choose the wrong magnetic order, or give one to a crystal that really has none.", "With a U, an order of the d orbitals can distort a crystal far more than it really does."], "caution": "The crystal's structure or ground state is in some doubt; see the notes after the results.", "structure": {"cell": {"a": 12.723, "b": 7.327, "c": 7.307, "beta": 124.87}, "sites": [["Cs", "4i", 0.3793, 0, 0.6327], ["Co", "4e", 0.25, 0.25, 0], ["Cr", "2a", 0, 0, 0], ["Cr", "2c", 0, 0, 0.5], ["F", "4i", 0.0598, 0, 0.3095], ["F", "4i", 0.3262, 0, 0.0708], ["F", "8j", 0.1223, 0.1858, 0.0756], ["F", "8j", 0.1223, 0.1859, 0.6688]], "relaxed_in": "r²SCAN+U (U = 2.3 eV on Co and 1 eV on Cr)", "starting_structure": "a calculated one from the Materials Project"}, "ground_state": {"method": "r²SCAN+U", "program": "dft", "energy_above_hull_meV_per_atom": 0, "magnetic_order": "ferrimagnetic"}, "notes_on_the_results": {"notes": ["The anisotropy is not settled, since the spins' response to spin–orbit coupling comes out unstable. An unstable response may be the method's fault, or the calculated collinear order may be no minimum.", "The remaining notes are on the crystal's structure and ground state.", "The crystal's relaxation began in space group Imma with 18 atoms in the primitive cell, and didn't keep that symmetry.", "In rougher runs, whose k-points may differ, another magnetic order lies only 2.2 meV per Co or Cr atom above the one that is given, and has a gap in r²SCAN+U that is about 0.4 eV wider."]}, "run_times": {"this_calculation": ["r²SCAN single point with force-theorem magnetic anisotropy, stopped by an error, 3 runs (18 atoms, 48 k-points, spin-polarised): 57 s to 2.2 min each on 16 vCPUs (Intel Xeon), summing to 4.5 min."]}}